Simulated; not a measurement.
{"formula": "Sc2Si2O7", "space_group": "C2/m", "property": "shifts of the vibrations at Γ with pressure", "method": {"name": "harmonic modes at Γ, from force constants by perturbation theory in r²SCAN, in cells with 2% less and more volume, with the shape and atoms relaxed", "program": "The DFT code, with our own scripts for the modes and their slopes", "known_error": "In our tests on 14 insulators without moments, half of 62 measured slopes, all under 10 cm⁻¹ per GPa, were met within 0.4, and nine in ten within 1.1."}, "notes": ["A Grüneisen parameter is −d ln ν/d ln V, and a slope is that times the frequency over the bulk modulus, both at zero pressure and 0 K.", "In our tests, two codes' Grüneisen parameters differed by up to 0.15 for lines above 170 cm⁻¹, and mostly by up to 0.4 for those from 90 to 150, and none under 90 was compared. For a line near 90 cm⁻¹ that pressure softens fast, they were −5.9 and −4.4.", "Polar modes are taken at their transverse frequencies.", "The cell's angles change too, so the axes' changes needn't add up to the volume's.", "The remaining notes are on the crystal's structure and ground state.", "The gap in r²SCAN is typically 20 to 30% too narrow, by our tests."], "structure": {"cell": {"a": 6.514, "b": 8.499, "c": 4.688, "beta": 102.8}, "sites": [["Sc", "4g", 0, 0.3097, 0], ["Si", "4i", 0.224, 0, 0.408], ["O", "2c", 0, 0, 0.5], ["O", "4i", 0.3939, 0, 0.7205], ["O", "8j", 0.236, 0.1576, 0.2132]], "relaxed_in": "r²SCAN", "starting_structure": "a measured one from the Crystallography Open Database"}, "values": {"highest_mode_slope_cm-1_per_GPa": 5.2, "highest_mode_gruneisen_parameter": 0.76, "least_gruneisen_parameter_of_modes_from_50_cm-1": -2.04, "modes": [{"frequency_cm-1": 172, "symmetry": "Bu", "allowed_in": "infrared", "gruneisen_parameter": -2.04, "slope_cm-1_per_GPa": -2.0, "kinetic_energy_and_motion": "O 92%; bends Si₂O₇ groups"}, {"frequency_cm-1": 188, "symmetry": "Bg", "allowed_in": "Raman", "gruneisen_parameter": -0.01, "slope_cm-1_per_GPa": 0.0, "kinetic_energy_and_motion": "Sc 51%, O 37%"}, {"frequency_cm-1": 343, "symmetry": "Ag", "allowed_in": "Raman", "gruneisen_parameter": 1.18, "slope_cm-1_per_GPa": 2.4, "kinetic_energy_and_motion": "O 51%, Sc 47%"}, {"frequency_cm-1": 388, "symmetry": "Ag", "allowed_in": "Raman", "gruneisen_parameter": 0.22, "slope_cm-1_per_GPa": 0.5, "kinetic_energy_and_motion": "O 94%; bends Si₂O₇ groups"}, {"frequency_cm-1": 440, "symmetry": "Ag", "allowed_in": "Raman", "gruneisen_parameter": 1.6, "slope_cm-1_per_GPa": 4.1, "kinetic_energy_and_motion": "O 82%, Si 17%; bends Si₂O₇ groups"}, {"frequency_cm-1": 504, "symmetry": "Ag", "allowed_in": "Raman", "gruneisen_parameter": 0.47, "slope_cm-1_per_GPa": 1.4, "kinetic_energy_and_motion": "O 44%, Si 43%; bends Si₂O₇ groups"}, {"frequency_cm-1": 686, "symmetry": "Ag", "allowed_in": "Raman", "gruneisen_parameter": 0.52, "slope_cm-1_per_GPa": 2.1, "kinetic_energy_and_motion": "Si 60%, O 39%; stretches Si–O symmetrically"}, {"frequency_cm-1": 929, "symmetry": "Ag", "allowed_in": "Raman", "gruneisen_parameter": 1.09, "slope_cm-1_per_GPa": 6.0, "kinetic_energy_and_motion": "O 69%, Si 31%; stretches Si–O antisymmetrically"}, {"frequency_cm-1": 944, "symmetry": "Ag", "allowed_in": "Raman", "gruneisen_parameter": 1.04, "slope_cm-1_per_GPa": 5.8, "kinetic_energy_and_motion": "O 74%, Si 26%; stretches Si–O"}, {"frequency_cm-1": 1159, "symmetry": "Bu", "allowed_in": "infrared", "gruneisen_parameter": 0.76, "slope_cm-1_per_GPa": 5.2, "kinetic_energy_and_motion": "O 86%; stretches Si–O antisymmetrically"}], "other_modes_as_cm-1_and_gruneisen_parameter": [[139, -0.8], [200, -0.44], [250, 0.01], [251, -1.14], [262, 2.6], [274, 1.58], [323, 0.1], [366, 2.77], [373, -0.13], [390, 1.87], [422, 2.36], [487, 0.46], [493, 1.19], [503, 0.47], [539, 1.01], [582, 1.21], [844, 1.02], [880, 1.13], [892, 1.28], [928, 1.07]], "bulk_modulus_GPa": 171, "percent_change_of_axes_for_1_percent_of_volume": {"a": 0.27, "b": 0.45, "c": 0.32}}, "ground_state": {"method": "r²SCAN", "program": "dft", "energy_above_hull_meV_per_atom": 0, "magnetic_order": "none"}, "notes_on_the_results": {"notes": ["A separate calculation of its harmonic spectrum, by frozen waves, found no imaginary mode at its own wavevectors."]}, "run_times": {"this_property": ["r²SCAN relaxation in a fixed cell, 7 runs (11 atoms, 324 k-points): from 6 s (1 step) to 34 s (7 steps) on 16 vCPUs, summing to 1.8 min.", "r²SCAN DFPT Γ-point phonons with their ground state, 3 runs (11 atoms, 80 k-points): 60 to 87 s each on 16 vCPUs, summing to 3.8 min.", "Together these used 90 vCPU-minutes."]}}